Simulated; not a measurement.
{"formula": "Be2Sn2As3P", "space_group": "C2", "property": "surface energy and band edges", "of": {"face": "(1 1 -1)", "terminations": ["As, with Sn at 0.17 Å beneath it as cut", "As, with BeSn at 0.21 Å beneath it as cut"]}, "method": {"name": "r²SCAN on a slab, with HSE06 for the band edges that are marked so", "program": "dft", "known_error": "In our tests on ten faces, ionisation energies were on average 0.4 eV off in HSE06 and 0.8 in r²SCAN, and up to 1.1 and 1.7 too low (MgO), and seven faces' affinities 0.3 and 0.4 eV off on average, and up to 0.9 and 1.2; the surface energy is untested."}, "notes": ["The band edges are the crystal's own, and leave out the face's states in the gap, which either side may hold.", "The cut breaks 4.5 Be–As (2.28 to 2.29 Å), 2.3 Sn–As (2.61 Å) and 2.3 Sn–P (2.54 Å) bonds per nm², for the two new faces together.", "The slab's two sides differ, so its energy and stress are their means, and any pair of numbers is in the order of the terminations.", "The slab is bare and stoichiometric. A learned potential (PET-OMat) chose its cut and starting positions, from which r²SCAN relaxed it, with its middle held. A reconstruction may have been missed.", "The values leave out spin–orbit coupling."], "structure": {"cell": {"a": 12.473, "b": 5.562, "c": 5.561, "beta": 116.28}, "sites": [["Be", "4c", 0.1214, 0, 0.3804], ["Sn", "4c", 0.1241, 0.4876, 0.87], ["As", "2a", 0, 0.7955, 0], ["As", "4c", 0.2499, 0.7439, 0.6952], ["P", "2b", 0, 0.1954, 0.5]], "relaxed_in": "r²SCAN", "starting_structure": "a calculated one from the Open Quantum Materials Database", "slab": {"atoms": 40, "thickness_A": 19.7, "surface_cell": {"a": 6.83, "b": 6.84, "gamma": 109.8}}}, "values": {"mean_surface_energy_J_per_m2": 0.86, "ionisation_energy_eV": [5.18, 5.06], "electron_affinity_eV": [4.19, 4.06], "ionisation_energy_hse06_eV": [5.36, 5.22], "electron_affinity_hse06_eV": [4.0, 3.86], "empty_surface_states_below_conduction_bottom_eV": 0.48, "mean_tensile_surface_stress_averaged_over_directions_N_per_m": 0.5, "outer_atoms_move_out_from_slab_middle_A": [{"As": 0.1}, {"As": 0.08}]}, "ground_state": {"method": "r²SCAN", "program": "dft", "energy_above_hull_meV_per_atom": 3, "magnetic_order": "none"}, "notes_on_the_results": {"notes": ["Another cut of this face gives 0.88 J/m², as the mean of its two sides.", "The remaining notes are on the crystal's structure and ground state.", "At its size, the gap in r²SCAN is typically 20 to 40% too narrow, by our tests, and can be under half the real one."]}, "run_times": {"this_property": ["The learned potential PET-OMat, first guess at the structure, which DFT may not use (8 atoms): 14 s on 4 vCPUs (AMD EPYC).", "The learned potential PET-OMat, screening and relaxations of candidate slabs, 4 runs (at most 128 atoms): from 44 s (1 face) to 4.0 min (15 faces) on 16 vCPUs (Intel Xeon), summing to 6.7 min.", "r²SCAN single point, 29 runs: from 13 s (24 atoms, 12 k-points, cell with vacuum) to 2.4 min (40 atoms, 80 k-points, cell with vacuum) on 16 vCPUs (AMD EPYC), summing to 28 min.", "r²SCAN single point, 5 runs: from 28 s (8 atoms, 225 k-points) to 39 s (24 atoms, 9 k-points, cell with vacuum) on 4 vCPUs (AMD EPYC), summing to 2.7 min.", "r²SCAN relaxation in a fixed cell, 13 runs (cell with vacuum): from 37 s (24 atoms, 16 k-points, 4 steps) to 2.2 min (40 atoms, 42 k-points, 7 steps) on 16 vCPUs (AMD EPYC), summing to 15 min.", "r²SCAN single point with band energies, 5 runs (cell with vacuum): from 73 s (40 atoms, 25 k-points, bands at 20 k-points) to 3.5 min (80 atoms, 18 k-points, bands at 18 k-points) on 16 vCPUs (AMD EPYC), summing to 12 min.", "r²SCAN single point with band energies, 2 runs (8 atoms, bands at 1 k-point): 13 s (135 k-points) and 16 s (5×5×5 k-mesh) on 4 vCPUs (AMD EPYC).", "HSE06 single point with band energies (8 atoms, 5×5×5 k-mesh, bands at 3 k-points): 44 s on 16 vCPUs (AMD EPYC).", "HSE06 single point, 6 runs (cell with vacuum): from 4.1 min (24 atoms, 9 k-points) to 2.3 h (48 atoms, 6 k-points) on 16 vCPUs (AMD EPYC), summing to 6.4 h.", "Together these used 119 vCPU-hours.", "These runs were for 7 cuts of its faces together."]}}